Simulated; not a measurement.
{"formula": "Pb3Mn5V2O16", "space_group": "P-3m1", "property": "refractive index and optical absorption", "method": {"name": "r²SCAN+U by independent particles, moved to HSE06's gap, without excitons, local fields, phonons or spin–orbit coupling", "program": "dft", "known_error": "We have no test on magnets, and in our tests on 54 other crystals with direct gaps over 1.2 eV, it missed the refractive index measured below the gap by 3% on average."}, "notes": ["In a magnet one shift for all transitions is crude, and those within an ion's own shell, which colour many such crystals, are missing. If p, d or f levels of Pb form a band edge, spin–orbit coupling mixes them, which can brighten a weak or forbidden transition, though not one that parity forbids, and can shrink the spread between polarisations.", "The onsets share the error of HSE06's gap. In our tests on 44 magnetic insulators of 3d metals, HSE06 missed the measured gap, mostly an edge of absorption, by 0.7 eV on average, and was usually too wide.", "The remaining notes are on the crystal's structure and ground state.", "In our tests on oxides of divalent Mn or Ni, the gap in r²SCAN with a U was mostly too narrow, by up to 1.8 eV.", "r²SCAN+U can choose the wrong magnetic order, or give one to a crystal that really has none."], "caution": "The crystal's structure or ground state is in some doubt; see the notes after the results.", "values": {"refractive_index_at_long_wavelengths": 2.52, "electronic_permittivity": 6.37, "refractive_index_at_589_nm": 2.96, "refractive_index_at_589_nm_by_polarisation": {"across c": 2.96, "along c": 3.05}, "birefringence_at_long_wavelengths": 0.022, "birefringence_at_589_nm": 0.09, "abbe_number": null, "onset_of_direct_absorption_at_1_per_μm_eV": 1.93, "onset_above_band_gap_eV": 0.31, "onset_of_direct_absorption_at_10_per_μm_eV": 2.04, "direct_absorption_at_589_nm_per_μm": 13, "efficiency_of_an_ideal_solar_cell_0.5_μm_thick_by_direct_absorption_percent": 20.7}, "structure": {"cell": {"a": 5.732, "c": 11.391}, "sites": [["Pb", "1a", 0, 0, 0], ["Pb", "2d", "1/3", "2/3", 0.2354], ["Mn", "2c", 0, 0, 0.3091], ["Mn", "3f", 0.5, 0, 0.5], ["V", "2d", "1/3", "2/3", 0.8628], ["O", "2d", "1/3", "2/3", 0.0088], ["O", "2d", "1/3", "2/3", 0.5844], ["O", "6i", 0.1664, 0.8336, 0.8168], ["O", "6i", 0.1773, 0.8227, 0.4071]], "relaxed_in": "r²SCAN+U (U = 1.7 eV on Mn and 1 eV on V)", "starting_structure": "a measured one from the Crystallography Open Database"}, "ground_state": {"method": "r²SCAN+U", "program": "dft", "energy_above_hull_meV_per_atom": 0, "magnetic_order": "ferromagnetic", "kind_of_order_is_decided_in_this_method": false}, "notes_on_the_results": {"notes": ["Every transition is moved up by 0.81 eV, which makes the least direct gap 1.77 eV, as in HSE06. The band gap in HSE06 is 1.63 eV, and without phonons nothing is absorbed between the two.", "The transition across r²SCAN+U's least direct gap, at M, is forbidden or nearly so: its Kane energy 2|p|²/m is under 0.01 eV. The first transition at that point whose mean Kane energy is 1 eV or more lies 2.98 eV higher.", "Some polarisation reaches 1 per μm at 1.91 eV, and at 2.03 eV all of them do, a spread of 0.12 eV. By axis, it is first reached at 1.91 eV across c and 2.03 eV along c.", "Up to 9 eV, the mean ε₂, smoothed, has peaks of 5.7 at 2.5 eV, 6.5 at 5.4 eV and 7.9 at 6.9 eV.", "Light of 589 nm lies above the direct gap, so the index there is the real part of a complex one, which we haven't tested and which can change fast with the wavelength. The mean index doesn't rise from 656 nm to 486, where it is 3.00 and 2.79, so it has no Abbe number.", "Sunlight (AM1.5G) offers 24.7 mA/cm² above the band gap of 1.63 eV, of which a film 500 nm thick on a mirror, with no reflection at its front, absorbs 17.0 by direct transitions. With only the radiative loss of a perfect absorber with that gap, a film's efficiency would be 20.7%.", "The remaining notes are on the crystal's structure and ground state.", "The magnetic order is undecided, since the lowest states are too close to rank with confidence."]}, "run_times": {"this_property": ["HSE06 single point with band energies (26 atoms, 36 k-points, bands at 3 k-points, spin-polarised): 98 s on 16 vCPUs (AMD EPYC).", "r²SCAN+U single point with independent-particle optics, 2 runs (26 atoms, 196 k-points, spin-polarised): 62 s (1 k-point for the optics, 68 empty bands) and 32 min (108 empty bands) on 16 vCPUs (AMD EPYC).", "Together these used 9.2 vCPU-hours."]}}